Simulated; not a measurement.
{"formula": "UMnAl2", "space_group": "Cmcm", "property": "magnetic ground state among collinear orders", "method": {"name": "r²SCAN", "program": "dft", "known_error": "On compounds of Ce, Yb and the actinides in our tests, it told rightly whether a magnet has a net moment or is an antiferromagnet in 29 of 41, and gave moments to 30 of 43 that have no magnetic order. Its competing phases and elements may have used any of our builds. Put on one zero, their energies agreed within 0.13 meV per atom in nine of ten, but about one magnetic run in fifty ended in another state."}, "notes": ["The moments are spins alone, and a site's is that within a sphere whose radius is about 0.4 of its atom's shortest bond.", "The values with spin–orbit coupling rest on a further run, with no atom moved and the spins started along c. All the others leave it out. A small change in an actinide's spin doesn't show that the coupling matters little.", "The polarisation is averaged over about 0.1 eV.", "Moments that are too large can reverse the polarisation's sign, as they do in iron.", "A partly filled 5f shell has several states in r²SCAN, and a calculation can end in one that is up to 0.1 eV per atom above the lowest, with another gap and another ranking of the magnetic orders. In our tests, r²SCAN's volumes for metals with moments on uranium ran from 4% too small to 7% too large.", "The moments on uranium are the spins alone, without the orbital moment, which opposes the spin and is usually as large or larger. The real moments on uranium, and their order, may be quite different, and in many such metals they vanish.", "In our tests r²SCAN made most magnetic metals' net moments too large, a few by over half. A weak moment can be several times too large, and even a large one may not be real.", "DFT can miss strong correlation in the 5f bands of uranium, so the real states at the Fermi level may be quite different."], "caution": "Some of these results are doubtful; see the notes after them.", "values": {"magnetic_order": "ferrimagnetic", "kind_of_order_is_decided_in_this_method": true, "net_moment_μB_per_formula_unit": 1.18, "magnetisation_T": 0.2, "site_moments_μB": {"U": 1.15, "Mn": -0.75}, "spin_polarisation_at_fermi_level_percent": 76, "with_spin_orbit": {"sizes_of_spin_moments_μB": {"U": 0.98, "Mn": 0.68}, "net_spin_moment_μB_per_formula_unit": 1.01}, "without_it_on_the_same_k_points": {"sizes_of_spin_moments_μB": {"U": 1.07, "Mn": 0.59}, "net_spin_moment_μB_per_formula_unit": 1.21}, "list_of_orders": [{"order": "the ground state's order (spins opposed in all of the Mn–U pairs at 2.01 Å, all at 3.31 Å and none of the U–U pairs at 3.63 Å) with another filling of the orbitals", "energy_meV_per_magnetic_atom": -17.3}, {"order": "spins opposed in all of the Mn–U pairs at 2.01 Å, half at 3.31 Å and none of the U–U pairs at 3.63 Å (0.4 μB on Mn)", "energy_meV_per_magnetic_atom": -0.1}, {"order": "the ground state's order (spins opposed in all of the Mn–U pairs at 2.01 Å, all at 3.31 Å and none of the U–U pairs at 3.63 Å)", "energy_meV_per_magnetic_atom": 0}]}, "structure": {"cell": {"a": 4.364, "b": 8.994, "c": 7.011}, "sites": [["U", "4c", 0, 0.0533, 0.25], ["Mn", "4c", 0, 0.8293, 0.25], ["Al", "8f", 0, 0.3488, 0.0505]], "relaxed_in": "r²SCAN", "starting_structure": "a calculated one from the Open Quantum Materials Database"}, "ground_state": {"method": "r²SCAN", "program": "dft", "energy_above_hull_meV_per_atom": 0}, "notes_on_the_results": {"notes": ["By their coarse meshes of k-points, the list's energies can be several meV off.", "Spins are opposed in all of the Mn–U pairs at 2.01 Å.", "This is the lowest state found from 25 collinear starts. The list's distances and energies, per U or Mn atom, are from rougher runs with fewer k-points, on the structure relaxed from parallel spins. With the two compared states relaxed and with the full k-points, the lowest of them no longer lies lower. Some spins of a parallel start turned over by themselves, so there is no relaxed parallel state to compare with. The list leaves out further states, from +3.4 up."]}}